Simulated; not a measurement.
{"formula": "Fr2Pd3Po4", "space_group": "Fmmm", "property": "relaxed structure and formation energy", "method": {"name": "r²SCAN+rVV10", "program": "our DFT code", "known_error": "On compounds with a large volume per atom in our tests, it missed measured formation enthalpies by 0.06 eV per atom and volumes by 1.7% on average."}, "notes": ["A learned potential took the relaxation's first steps, and DFT finished it. No distortion of lower symmetry was looked for, except any that an order of spins or orbitals brings, so the crystal may be unstable against one.", "The values with spin–orbit coupling rest on a further run, with no atom moved. All the others leave it out. In our tests on six compounds, our DFT code and VASP differed by 0.01 eV per atom on average in the coupling's effect on the formation energy.", "The hull is built from a list of measured and predicted phases of these elements, in the same method. Most of those were relaxed by a learned potential and then loosely by DFT, which in a few left the potential's cell as it was.", "The density takes Po's mass number as 209.", "A label such as Pd1 counts that element's sites, in the structure's order.", "Our list of phases has no other structure of this formula, so none was compared.", "Nearly all the compounds of Fr and Po from which the hull is built are copies of like elements' compounds, so a missing competing phase is likelier than usual.", "Polonium and francium have no stable isotopes, so this crystal is radioactive.", "Its two gaps alone don't show whether spin–orbit coupling has inverted the bands.", "Without spin–orbit coupling, the gap in r²SCAN+rVV10 of a compound of Pb, Bi or Po can be far wider than the real one, as it is in PbTe and Bi₂Te₃.", "With spin–orbit coupling a gap in r²SCAN+rVV10 is usually too narrow, unless the bands are inverted, so it needn't be nearer the real one than the gap without."], "caution": "Some of these results are doubtful; see the notes after them.", "values": {"formation_energy_eV_per_atom": -0.55, "energy_above_hull_meV_per_atom": 0, "band_gap_eV": 0.4, "gap_is_direct": false, "least_direct_gap_eV": 0.44, "density_g_per_cm3": 8.4, "volume_Å3_per_atom": 35.15, "magnetic_order": "none", "formation_energy_with_spin_orbit_eV_per_atom": -0.484, "band_gap_with_spin_orbit_eV": 0.27, "least_direct_gap_with_spin_orbit_eV": 0.38, "dimensions_of_bonding": 3, "is_polar": false, "nearest_neighbours_Å": {"Pd–Po": 2.71, "Fr–Po": 4.04}, "neighbours": {"Fr": "8 Po (2 at 4.04 and 6 at 4.09 Å), 1 Fr at 4.06 Å and 6 Pd (2 at 4.07 and 4 at 4.08 Å)", "Pd1": "4 Po at 2.73 Å, 4 Pd at 3.54 Å and 4 Fr at 4.07 Å", "Pd2": "4 Po at 2.71 Å, 4 Pd (2 at 3.53 and 2 at 3.54 Å) and 4 Fr at 4.08 Å", "Po": "3 Pd (2 at 2.71 and 1 at 2.73 Å), 4 Po (1 at 3.59, 2 at 4.07 and 1 at 4.11 Å) and 4 Fr (1 at 4.04 and 3 at 4.09 Å)"}, "lowest_mixture_of_other_formulas": [{"formula": "Fr2PdPo2", "space_group": "Immm", "share_of_atoms": 0.556, "formation_energy_eV_per_atom": -0.753, "structure_is_by_analogy": true}, {"formula": "PdPo", "space_group": "P6_3/mmc", "share_of_atoms": 0.444, "formation_energy_eV_per_atom": -0.283, "structure_is_by_analogy": true}], "energy_above_that_mixture_meV_per_atom": -5}, "structure": {"cell": {"a": 7.058, "b": 12.27, "c": 14.611}, "sites": [["Fr", "8i", 0, 0, 0.361], ["Pd", "4a", 0, 0, 0], ["Pd", "8e", 0.25, 0.25, 0], ["Po", "16m", 0, 0.1673, 0.1228]], "relaxed_in": "r²SCAN+rVV10", "before_relaxation": {"source": "a guess, made by putting other elements into another crystal's structure, with its cell estimated from like compounds, by learned potentials and a fit to DFT's volumes", "space_group": "Fmmm", "cell": {"a": 7.122, "b": 12.155, "c": 15.363}, "sites": [["Fr", "8i", 0, 0, 0.3612], ["Pd", "4a", 0, 0, 0], ["Pd", "8e", 0.25, 0.25, 0], ["Po", "16m", 0, 0.168, 0.1202]]}}, "notes_on_the_results": {"notes": ["With a gap as narrow as this crystal's, r²SCAN+rVV10 can put the wrong valley lowest, as it does in Ge.", "The formation energy is relative to bcc Fr (a calculated form, as the solid has never been made), fcc Pd (ferromagnetic in r²SCAN+rVV10, unlike the real metal; the moments lower that metal by about 10 meV per Pd atom) and simple cubic Po.", "The relaxed crystal is itself among the listed phases, one built by analogy with a form of Cs₂Pd₃Se₄.", "No moments survive from a start with parallel spins.", "The band gap is indirect, from a point near k = (0.65, 0, 0) to a point near k = (0.44, 0, 1). The least direct gap lies at a point near k = (0.67, 0, 0). Here k is in the reciprocal axes of the conventional cell."]}, "run_times": {"relaxation_and_ground_state": ["The learned potential PET-MAD, first guess at the structure, which DFT may not use (9 atoms): 10 s on 4 vCPUs (AMD EPYC).", "Our DFT code, r²SCAN+rVV10 single point, 3 runs (9 atoms): from 44 s (45 k-points) to 68 s (192 k-points) on 4 vCPUs (Intel Xeon), summing to 3.0 min.", "Our DFT code, r²SCAN+rVV10 relaxation, 2 runs (9 atoms): 66 s (63 k-points, 15 steps) and 1.7 min (144 k-points, 6 steps) on 16 vCPUs.", "Our DFT code, r²SCAN+rVV10 single point with band energies, 2 runs (9 atoms, 96 k-points): 16 s (bands at 36 k-points) and 23 s (bands at 96 k-points) on 16 vCPUs (Intel Xeon).", "Our DFT code, r²SCAN+rVV10 single point with band energies (9 atoms, 96 k-points, bands at 20 k-points): 65 s on 4 vCPUs (Intel Xeon).", "Our DFT code, r²SCAN+rVV10+SOC single point with band energies, 2 runs (9 atoms, 45 k-points): 65 s (bands at 14 k-points) and 13 min (with a search for the band edges over many further k-points) on 16 vCPUs.", "Together these used 4.8 vCPU-hours."]}}